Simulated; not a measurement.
{"formula": "CdSiAs2", "space_group": "I-42d", "property": "point defect", "of": {"defect": "Li on Cd's site"}, "method": {"name": "DD-RSH-CAM supercell at one k-point, with the atoms held where r²SCAN left them after a search in PBEsol, and corrected for its size", "program": "VASP 6.6.1, with our DFT code for the band gap and the permittivities, and pydefect 0.10.1 for the correction", "known_error": "Four deep acceptors' levels were 0.4 to 1.2 eV deeper than measured."}, "notes": ["Charges from +1 to −1 were calculated, in a supercell of 48 atoms whose images lie 10.8 Å apart. There, at one mean-value k-point, away from Γ, VASP relaxed six defect structures with PBEsol, and then, with r²SCAN, the best at each charge that the defect held. A relaxation stops, often at its first step in the second functional, once it is predicted to gain under 4 meV more in the first or 8 meV in the second, and that gain is counted. One that runs out of steps may have up to 50 meV left. The size correction (after Kumagai and Oba) uses a static permittivity of 13.5 to 14.1 by axis.", "Only the nearest neighbours are listed, so longer bonds may be left out.", "A shallow level's depth isn't the hybrid's own, since the model takes its mass and permittivity from the study in r²SCAN."], "values": {"host_band_gap_eV": 1.51, "stable_charges": [0, -1], "transition_levels": [{"charges": "0/-1", "above_valence_band_eV": 0.02, "below_conduction_band_eV": 1.49, "kind": "shallow acceptor"}]}, "structure": {"cell": {"a": 5.918, "c": 10.937}, "sites": [["Cd", "4a", 0, 0, 0], ["Si", "4b", 0, 0, 0.5], ["As", "8d", 0.2905, 0.25, 0.125]], "relaxed_in": "r²SCAN", "starting_structure": "a calculated one from the Materials Project"}, "ground_state": {"method": "r²SCAN", "program": "our DFT code", "energy_above_hull_meV_per_atom": 0, "magnetic_order": "none"}, "notes_on_the_results": {"notes": ["VASP then ran DD-RSH-CAM on two of the defect's structures and on the perfect cell, with the atoms held. Those are the states that were stable in r²SCAN or might become so, and the hybrid hasn't tested any other charge. The valence-band top is the perfect cell's highest level, moved by r²SCAN's step from its k-point to the true top, and the gap of 1.5 eV is DD-RSH-CAM's by our DFT code. DD-RSH-CAM's share of exact exchange falls from 100% at short range to 9% at long range, which is the inverse of the crystal's electronic permittivity, and is half way between at 0.4 Å.", "As the Fermi level rises through the gap, the defect's charge goes from 0 to −1. (0/−1) is shallow: no deeper state of its hole was found, and a hydrogen-like model with a calculated band mass of 0.27 free-electron masses binds it by roughly 0.019 eV. No positive state was found to be stable in the gap.", "Counting from the valence-band top, the study from r²SCAN's energies, in HSE06's gap of 1.4 eV, has (0/−1) shallow, about 0.019 eV from the valence-band top by a hydrogen-like model.", "At a charge of −1, it has 4 As at 2.53 Å, where Cd had 4 As at 2.65 Å.", "The remaining notes are on the crystal's structure and ground state.", "At its size, the gap in r²SCAN is typically 20 to 40% too narrow, by our tests, and can be under half the real one."]}, "run_times": {"this_property": ["Our DFT code, r²SCAN DFPT permittivity and Born charges with their ground state (8 atoms, 147 k-points, 147-point k-mesh for the density and further k-points of its own for the field's response): 89 s on 4 vCPUs (Intel Xeon 6975P-C).", "Our DFT code, RPA@r²SCAN dielectric matrix at one q-point with its ground state (8 atoms, 4 k-points, 799 empty bands, 150 eV screening cutoff): 10 s on 16 vCPUs (AMD EPYC).", "Our DFT code, DD-RSH-CAM single point (8 atoms, 75 k-points): 22 s on 16 vCPUs (AMD EPYC).", "Our DFT code, DD-RSH-CAM's screened stand-in single point with band energies (8 atoms, 75 k-points, bands at 4 k-points): 47 s on 16 vCPUs (AMD EPYC).", "Our DFT code, r²SCAN single point (8 atoms, 75 k-points): 4 s on 4 vCPUs (AMD EPYC).", "Our DFT code, HSE06 single point with band energies (8 atoms, 75 k-points, bands at 4 k-points): 55 s on 16 vCPUs (Intel Xeon).", "Our DFT code, r²SCAN single point with band energies (8 atoms, 5×5×5 k-mesh, bands at 4 k-points): 9 s on 4 vCPUs (AMD EPYC).", "Our DFT code, r²SCAN DFPT Γ-point phonons, permittivity and Born charges with their ground state (8 atoms, 147 k-points, 147-point k-mesh for the density and further k-points of its own for the field's response): 3.1 min on 4 vCPUs (Intel Xeon 6975P-C).", "pydefect, finite-size charge corrections, 7 runs: 2 s each on 4 vCPUs, summing to 14 s.", "Its runs, timed or not, include those on the perfect crystal, and the semilocal search for the defect's structures."]}}